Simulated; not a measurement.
{"material": "amorphous Nd₀.₉In₀.₁O₁.₅ on Ge", "family": "amorphous insulators on silicon, germanium and other cubic channels", "design": {"channel": "Ge", "host": "Nd", "guest": "In", "share": 0.1, "nitrogen": 0}, "what": "one cell of amorphous Nd₀.₉In₀.₁O₁.₅", "formula": "In4Nd34O57", "method": "Quenched from the melt with the learned potential PET-MAD, which also gave the vibrations, and relaxed with its cell in r²SCAN (our DFT code). The gap with vibrations is from one snapshot, so its difference from the gap at rest is noisy. A gap is at Γ. It passes over one filled level for every 20 anions, and up to as many empty ones that are spread over fewer than ten atoms. The optical permittivity is from r²SCAN in VASP.", "check_against_measurements": {"summary": "This method failed its check, against internal photoemission from one group on 12 channels and photoemission from seven groups on silicon. Between channels, a change in the insulator's conduction edge over the channel's valence edge was 0.68 eV off (root mean square), where 0.5 was allowed and predicting no change gives 0.70. A change of insulator was 0.69 eV off for electrons, against 0.64, and 0.87 for holes, against 0.92. Without silica, both were about twice as far off as predicting no change. Against internal photoemission, the conduction edges of insulators other than silica lay 0.5 eV too low on silicon, on average, and 0.5 eV too high on germanium. Barriers for holes were 0.7 eV too high on average, and Al₂O₃'s and HfO₂'s on silicon 0.9 to 2.3 eV too high. Nine of the alloy channels weren't compared, SiGe among them. The channel's gap, which the barrier for electrons subtracts, is unchecked, as are the density, the permittivity and the bonds.", "properties": {}}, "known_limit": "Where our DFT code holds a lanthanide's 4f shell in the core, it uses pslibrary's PAW files with an added f projector. That projector was set by agreement with VASP, so a repeat in VASP isn't wholly independent.", "caveats": ["The learned potential treated Nd as La. DFT has Nd with its 4f shell in the core, so the edges leave out any 4f levels.", "By our own rule, a cell is partly crystallised if its cations' strongest Bragg peak is over half a perfect crystal's. Glassy ones have 0.15 to 0.4 of it, and some lie between.", "The hybrid's gaps of these glasses can miss those of real films by about 2 eV either way. Silica's is 9.9 eV against a measured 8.9 (Afanas'ev and Stesmans, 2000)."], "quench_ps": 14.4, "partly_crystallised": false, "density_g_cm3": 6.417, "optical_permittivity_zz": 4.045, "gap_ev": {"r2scan": 2.821, "hse06": 3.787, "dielectric_dependent_pbe0": 4.494, "dielectric_dependent_pbe0_with_vibrations": 4.161}, "cations": {"In": {"anions_around": 4.5, "median_bond_angstrom": 2.08}, "Nd": {"anions_around": 6.147, "median_bond_angstrom": 2.406}}, "largest_force_left_ev_angstrom": 0.05, "structure_from_learned_potential": {"lattice_angstrom": [[11.878, 0.0, 0.0], [0.0, 11.878, 0.0], [0.0, 0.0, 11.878]], "sites_fractional": [["O", 0.3598, 0.1556, 0.2125], ["Nd", 0.6865, 0.9863, 0.8141], ["Nd", 0.5274, 0.7291, 0.6529], ["O", 0.797, 0.2854, 0.4007], ["Nd", 0.9184, 0.213, 0.7137], ["Nd", 0.9065, 0.8331, 0.0241], ["O", 0.5062, 0.8906, 0.7828], ["O", 0.6656, 0.049, 0.4088], ["O", 0.5831, 0.7389, 0.0418], ["O", 0.5229, 0.3632, 0.6032], ["Nd", 0.9005, 0.1435, 0.0307], ["O", 0.3438, 0.3407, 0.0088], ["Nd", 0.1703, 0.3334, 0.5678], ["O", 0.3089, 0.2858, 0.428], ["Nd", 0.1669, 0.6497, 0.0491], ["Nd", 0.9538, 0.7911, 0.3377], ["Nd", 0.9646, 0.1958, 0.3447], ["O", 0.0263, 0.985, 0.3339], ["Nd", 0.2495, 0.322, 0.2057], ["O", 0.5479, 0.2852, 0.3766], ["Nd", 0.2194, 0.6906, 0.6249], ["In", 0.6625, 0.2999, 0.9495], ["O", 0.2295, 0.1321, 0.0275], ["O", 0.9442, 0.633, 0.4633], ["O", 0.4713, 0.9538, 0.0613], ["O", 0.1771, 0.529, 0.884], ["O", 0.2787, 0.3452, 0.752], ["O", 0.8017, 0.781, 0.1814], ["Nd", 0.8848, 0.4469, 0.481], ["O", 0.9346, 0.8969, 0.5641], ["Nd", 0.4344, 0.4483, 0.4438], ["O", 0.7311, 0.4573, 0.0314], ["O", 0.0321, 0.7116, 0.7074], ["O", 0.5719, 0.1442, 0.8643], ["O", 0.1093, 0.1873, 0.2264], ["O", 0.6851, 0.8499, 0.6425], ["O", 0.2741, 0.9933, 0.3732], ["O", 0.5315, 0.7715, 0.2824], ["Nd", 0.6627, 0.4632, 0.6998], ["Nd", 0.1841, 0.0213, 0.1936], ["Nd", 0.9228, 0.482, 0.1363], ["In", 0.7596, 0.9549, 0.5199], ["O", 0.2901, 0.8832, 0.5943], ["O", 0.1573, 0.7632, 0.4381], ["O", 0.8363, 0.8328, 0.8342], ["Nd", 0.8343, 0.7161, 0.6144], ["O", 0.0388, 0.1736, 0.8756], ["Nd", 0.6316, 0.8947, 0.1586], ["Nd", 0.3529, 0.8095, 0.3805], ["O", 0.8091, 0.5036, 0.2947], ["O", 0.4726, 0.1063, 0.5931], ["O", 0.0347, 0.6539, 0.2088], ["O", 0.3584, 0.686, 0.7585], ["O", 0.7715, 0.0809, 0.6546], ["O", 0.8082, 0.2311, 0.8821], ["Nd", 0.681, 0.3454, 0.2428], ["Nd", 0.6905, 0.653, 0.3467], ["O", 0.3611, 0.6223, 0.0063], ["O", 0.3251, 0.0805, 0.8099], ["O", 0.9367, 0.6242, 0.9821], ["In", 0.9847, 0.8878, 0.7424], ["O", 0.8757, 0.275, 0.17], ["O", 0.3174, 0.4897, 0.2816], ["O", 0.7789, 0.8062, 0.4239], ["Nd", 0.7172, 0.6301, 0.9413], ["Nd", 0.4448, 0.2407, 0.7429], ["Nd", 0.4465, 0.6156, 0.1792], ["O", 0.2824, 0.7139, 0.2257], ["Nd", 0.4371, 0.1469, 0.0286], ["O", 0.7699, 0.9803, 0.0163], ["O", 0.2154, 0.8301, 0.9715], ["O", 0.0114, 0.3915, 0.6749], ["Nd", 0.3817, 0.5104, 0.8527], ["O", 0.0495, 0.163, 0.5397], ["Nd", 0.1504, 0.5769, 0.3539], ["O", 0.5741, 0.6182, 0.806], ["Nd", 0.1201, 0.9778, 0.5048], ["O", 0.6064, 0.2318, 0.0988], ["O", 0.2263, 0.5173, 0.5307], ["O", 0.1103, 0.4287, 0.0956], ["O", 0.563, 0.5101, 0.297], ["Nd", 0.999, 0.5469, 0.804], ["Nd", 0.1752, 0.3211, 0.9263], ["Nd", 0.4235, 0.1336, 0.3898], ["Nd", 0.6623, 0.211, 0.5252], ["O", 0.7852, 0.3337, 0.6272], ["In", 0.394, 0.9824, 0.6854], ["O", 0.0487, 0.3869, 0.394], ["O", 0.8111, 0.5776, 0.7642], ["O", 0.6839, 0.5958, 0.5444], ["O", 0.024, 0.9825, 0.055], ["Nd", 0.1644, 0.013, 0.9009], ["O", 0.4123, 0.669, 0.5034], ["Nd", 0.4153, 0.8065, 0.9403], ["O", 0.5488, 0.384, 0.8457]]}, "structure_after_r2scan": {"lattice_angstrom": [[11.645, 0.03, 0.065], [0.03, 11.696, 0.064], [0.065, 0.064, 11.923]], "sites_fractional": [["O", 0.3638, 0.1527, 0.2107], ["Nd", 0.687, 0.0054, 0.8187], ["Nd", 0.5388, 0.7429, 0.6678], ["O", 0.7925, 0.286, 0.3865], ["Nd", 0.9193, 0.2112, 0.7152], ["Nd", 0.9168, 0.8266, 0.041], ["O", 0.5003, 0.8957, 0.787], ["O", 0.6314, 0.0444, 0.4298], ["O", 0.5862, 0.7262, 0.0398], ["O", 0.5389, 0.3543, 0.5905], ["Nd", 0.8935, 0.1321, 0.0268], ["O", 0.3476, 0.3371, 0.9873], ["Nd", 0.1687, 0.3436, 0.5694], ["O", 0.3198, 0.2708, 0.4706], ["Nd", 0.1732, 0.6389, 0.0491], ["Nd", 0.9565, 0.8038, 0.3376], ["Nd", 0.9691, 0.2041, 0.3453], ["O", 0.0196, 0.0018, 0.3405], ["Nd", 0.259, 0.3241, 0.1694], ["O", 0.5479, 0.2786, 0.365], ["Nd", 0.2347, 0.6901, 0.6182], ["In", 0.6522, 0.2867, 0.9406], ["O", 0.216, 0.1392, 0.0344], ["O", 0.9468, 0.637, 0.4475], ["O", 0.4577, 0.9436, 0.0568], ["O", 0.18, 0.5329, 0.8776], ["O", 0.2879, 0.3552, 0.7386], ["O", 0.802, 0.7896, 0.1998], ["Nd", 0.8702, 0.4544, 0.458], ["O", 0.9514, 0.8988, 0.5674], ["Nd", 0.4351, 0.4268, 0.4327], ["O", 0.7342, 0.4389, 0.0239], ["O", 0.0375, 0.6907, 0.691], ["O", 0.5536, 0.1399, 0.8589], ["O", 0.1256, 0.2094, 0.2471], ["O", 0.7124, 0.8489, 0.6755], ["O", 0.2775, 0.9916, 0.3773], ["O", 0.5314, 0.7643, 0.2768], ["Nd", 0.6656, 0.4663, 0.689], ["Nd", 0.1844, 0.0398, 0.203], ["Nd", 0.922, 0.4775, 0.1259], ["In", 0.7464, 0.9558, 0.5313], ["O", 0.1968, 0.9098, 0.677], ["O", 0.1642, 0.7662, 0.4369], ["O", 0.9596, 0.9209, 0.8623], ["Nd", 0.8454, 0.7115, 0.6021], ["O", 0.0272, 0.1692, 0.8827], ["Nd", 0.6246, 0.8854, 0.1406], ["Nd", 0.3499, 0.8137, 0.3632], ["O", 0.8064, 0.5047, 0.2795], ["O", 0.4383, 0.0848, 0.5962], ["O", 0.0322, 0.6609, 0.2], ["O", 0.3619, 0.6917, 0.7613], ["O", 0.7645, 0.09, 0.6472], ["O", 0.7884, 0.19, 0.8726], ["Nd", 0.6789, 0.3409, 0.2301], ["Nd", 0.6933, 0.6616, 0.3393], ["O", 0.3672, 0.6106, 0.0087], ["O", 0.3078, 0.0956, 0.8263], ["O", 0.9196, 0.6272, 0.9793], ["In", 0.0254, 0.8632, 0.7206], ["O", 0.8783, 0.2691, 0.1629], ["O", 0.3152, 0.4752, 0.2755], ["O", 0.7808, 0.8136, 0.4359], ["Nd", 0.7109, 0.6104, 0.9379], ["Nd", 0.4403, 0.2373, 0.7251], ["Nd", 0.4478, 0.6092, 0.18], ["O", 0.2794, 0.6996, 0.2252], ["Nd", 0.425, 0.1365, 0.0198], ["O", 0.7633, 0.9558, 0.0047], ["O", 0.2096, 0.8192, 0.9702], ["O", 0.0371, 0.3708, 0.733], ["Nd", 0.3848, 0.5037, 0.8513], ["O", 0.0457, 0.1727, 0.5492], ["Nd", 0.1494, 0.5803, 0.3506], ["O", 0.5707, 0.6085, 0.8052], ["Nd", 0.1225, 0.9967, 0.5017], ["O", 0.6019, 0.2201, 0.0927], ["O", 0.2504, 0.5231, 0.5183], ["O", 0.106, 0.4247, 0.0741], ["O", 0.5671, 0.5083, 0.295], ["Nd", 0.9987, 0.5448, 0.8115], ["Nd", 0.1705, 0.3138, 0.8987], ["Nd", 0.4294, 0.1249, 0.3945], ["Nd", 0.6696, 0.2203, 0.5166], ["O", 0.8028, 0.3447, 0.6185], ["In", 0.363, 0.9773, 0.7091], ["O", 0.0465, 0.3958, 0.4079], ["O", 0.81, 0.5872, 0.7592], ["O", 0.6887, 0.5982, 0.536], ["O", 0.0235, 0.9826, 0.0853], ["Nd", 0.147, 0.0068, 0.9161], ["O", 0.4043, 0.7577, 0.5332], ["Nd", 0.4097, 0.7944, 0.9386], ["O", 0.5539, 0.3773, 0.8275]]}, "run_times": ["r²SCAN and HSE06 on the channel's crystal in our DFT code (8 atoms): 44 s on 16 vCPUs (Intel Xeon).", "melt, quench and vibrations of the glass with PET-MAD, 6 runs (95 atoms): 1,326 to 1,377 s each on 4 vCPUs (AMD EPYC).", "r²SCAN relaxation of the glass in our DFT code, 6 runs (95 atoms): 189 to 937 s each on 16 vCPUs (AMD EPYC).", "levels of the glass in our DFT code, once with HSE06 and twice with dielectric-dependent PBE0, 6 runs (95 atoms): 258 to 744 s each on 16 vCPUs (AMD EPYC, Intel Xeon).", "melt and quench of the insulator on the channel with PET-MAD, 10 runs (224 atoms): 914 to 1,237 s each on 16 vCPUs (AMD EPYC, Intel Xeon).", "r²SCAN relaxation of the stack in our DFT code, 10 runs (224 atoms): 381 to 754 s each on 16 vCPUs (AMD EPYC, Intel Xeon)."]}